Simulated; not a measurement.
{"formula": "LiAc2RuO6", "space_group": "C2/m", "property": "Mössbauer parameters", "of": {"nucleus": "99Ru"}, "method": {"name": "r²SCAN", "program": "dft", "known_error": "In our tests its isomer shifts missed 11 measured ones by 0.06 mm/s on average, of a range of 1.9."}, "notes": ["The parameters are for atoms at rest. Velocities are for the γ ray of 89.4 keV. The coupling is eQVzz, for the excited level's tabulated quadrupole moment Q of +231 mb (Stone, IAEA, INDC(NDS)-0833, 2021).", "The hyperfine field rests on the calculated magnetic order, leaves out its orbital and dipolar parts, which can be as large, and isn't given as a value. In our tests on two oxides, with parallel spins, it was 0.9 and 2.9 times the measured one.", "The isomer shift is against Ru metal, from the density at the nucleus by a straight line that is fitted to the measured shifts of 11 sites. Four of those are complex ions, which we calculated in salts of our own choice. We haven't compared this nucleus's calculated couplings with measured ones.", "The gradients are those of the magnetic state, whose order, uneven filling of the orbitals or slight distortion can give a site a gradient or an asymmetry that the structure's symmetry forbids.", "The gradient at Ru depends on how its open d shell is filled, which spin–orbit coupling, left out here, can change. In our tests on four salts of Fe with nearly degenerate d orbitals, the splittings were mostly 1.6 to 3 times too large.", "The remaining notes are on the crystal's structure and ground state.", "The magnetic orders were compared without spin–orbit coupling, which is strong on Ru, and can change which is lowest.", "r²SCAN can choose the wrong magnetic order, or give one to a crystal that really has none."], "caution": "The crystal's structure or ground state is in some doubt; see the notes after the results.", "values": {"sites": {"Ru": {"isomer_shift_mm_per_s": 0.11, "quadrupole_coupling_mm_per_s": 0.05, "Vzz_1e21_V_per_m2": 0.61, "asymmetry": 0.67, "Vzz_axis": "along b", "contact_hyperfine_field_T": null}}}, "structure": {"cell": {"a": 9.756, "b": 5.602, "c": 5.689, "beta": 125.55}, "sites": [["Li", "2a", 0, 0, 0], ["Ac", "4i", 0.2506, 0, 0.7481], ["Ru", "2d", 0, 0.5, 0.5], ["O", "4i", 0.2582, 0, 0.201], ["O", "8j", 0.0303, 0.2565, 0.2896]], "relaxed_in": "r²SCAN", "starting_structure": "a calculated one from the Alexandria database"}, "ground_state": {"method": "r²SCAN", "program": "dft", "energy_above_hull_meV_per_atom": 0, "magnetic_order": "antiferromagnetic"}, "notes_on_the_results": {"notes": ["At Ru the calculation gives a contact hyperfine field of size 48.5 T.", "By Löwdin's projections, Ru's d orbitals hold 5.99 electrons, and dxy + dx²−y² − (dxz + dyz)/2 − dz² is −0.01, with z along the axis of Vzz. These counts move charge from anions to cations, so they compare only between sites with like neighbours, and to about 0.03 electron. A positive imbalance makes Vzz more positive, but uneven p orbitals, which aren't counted, often outweigh it.", "The remaining notes are on the crystal's structure and ground state.", "Without a U, the gap in r²SCAN of a compound with moments on an open d shell can be several times too narrow."]}, "run_times": {"this_property": ["r²SCAN single point with electric field gradients (20 atoms, 150 k-points, spin-polarised): 31 s on 16 vCPUs (Intel Xeon).", "r²SCAN single point (20 atoms, 150 k-points, spin-polarised): 61 s on 16 vCPUs (Intel Xeon).", "Together these used 25 vCPU-minutes."]}}